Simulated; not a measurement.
{"formula": "Au2GaSn8", "space_group": "C2/m", "property": "relaxed structure and formation energy", "method": {"name": "r²SCAN", "program": "dft", "known_error": "On alloys and other crystals with few anions or none in our tests, it missed measured formation enthalpies by 0.05 eV per atom and volumes by 1.5% on average. Its competing phases and elements may have used any of our builds. Put on one zero, their energies agreed within 0.13 meV per atom in nine of ten, but about one magnetic run in fifty ended in another state."}, "notes": ["The values with spin–orbit coupling rest on a further run, with no atom moved. All the others leave it out.", "The hull is built from a list of measured and predicted phases of these elements, in the same method. Most of those were relaxed by a learned potential and then loosely by DFT, which in a few left the potential's cell as it was.", "In our tests the cohesive energies of 22 transition metals missed by 0.4 eV per atom on average, and a compound carries its elements' errors in proportion.", "The states at the Fermi level are averaged over about 0.1 eV.", "A label such as Sn1 counts that element's sites, in the structure's order.", "The formation energy is relative to fcc Au, α-Ga and grey Sn.", "Our list of phases has no other structure of this formula, so none was compared.", "r²SCAN puts grey tin, the reference for Sn, about 0.1 eV per atom too far below white tin, the metal (against the real difference in Mehl et al., arXiv:2010.07168). So a metal's formation energy can be about 0.1 eV too high for each Sn atom, as our fit to measured intermetallics also finds, with a wide scatter. That changes its energy above the hull only where elemental Sn is a competing phase."], "caution": "Some of these results are doubtful; see the notes after them.", "structure": {"cell": {"a": 17.226, "b": 4.311, "c": 7.852, "beta": 80.41}, "sites": [["Au", "4i", 0.2868, 0, 0.2361], ["Ga", "2a", 0, 0, 0], ["Sn", "4i", 0.0693, 0, 0.3489], ["Sn", "4i", 0.1752, 0, 0.9888], ["Sn", "4i", 0.3074, 0, 0.5857], ["Sn", "4i", 0.4515, 0, 0.227]], "relaxed_in": "r²SCAN", "before_relaxation": {"source": "a calculated one from the Alexandria database", "space_group": "C2/m", "cell": {"a": 18.784, "b": 4.253, "c": 7.071, "beta": 96.16}, "sites": [["Au", "4i", 0.322, 0, 0.2784], ["Ga", "2a", 0, 0, 0], ["Sn", "4i", 0.0932, 0, 0.4481], ["Sn", "4i", 0.1553, 0, 0.9973], ["Sn", "4i", 0.2829, 0, 0.6766], ["Sn", "4i", 0.4738, 0, 0.26]]}}, "values": {"formation_energy_eV_per_atom": 0.055, "energy_above_hull_meV_per_atom": 126, "cohesive_energy_eV_per_atom": 3.2, "band_gap_eV": 0.0, "states_at_fermi_level_per_eV_per_atom": 0.4, "unenhanced_sommerfeld_coefficient_mJ_per_K2_per_mol_of_atoms": 0.93, "density_g_per_cm3": 8.16, "volume_Å3_per_atom": 26.13, "magnetic_order": "none", "formation_energy_with_spin_orbit_eV_per_atom": 0.052, "band_gap_with_spin_orbit_eV": 0.0, "states_at_fermi_level_with_spin_orbit_per_eV_per_atom": 0.39, "dimensions_of_bonding": 3, "is_polar": false, "nearest_neighbours_Å": {"Au–Sn": 2.79, "Ga–Sn": 2.83, "Sn–Sn": 3.07}, "neighbours": {"Au": "7 Sn at 2.79 to 2.95 Å", "Ga": "8 Sn (4 at 2.83, 2 at 3.01 and 2 at 3.17 Å)", "Sn1": "6 Sn at 3.07 to 3.21 Å and 1 Ga at 3.17 Å", "Sn2": "3 Au (2 at 2.79 and 1 at 2.95 Å), 1 Ga at 3.01 Å and 3 Sn (1 at 3.10 and 2 at 3.39 Å)", "Sn3": "3 Au (1 at 2.83 and 2 at 2.91 Å) and 5 Sn (2 at 3.13, 2 at 3.36 and 1 at 3.43 Å)", "Sn4": "1 Au at 2.83 Å, 2 Ga at 2.83 Å and 3 Sn (2 at 3.21 and 1 at 3.43 Å)"}, "lowest_mixture_of_other_formulas": [{"formula": "Sn", "share_of_atoms": 0.545}, {"formula": "Au2Sn3", "space_group": "Pnma", "share_of_atoms": 0.227, "formation_energy_eV_per_atom": -0.115, "structure_is_from": "our own calculations"}, {"formula": "Au2Ga2Sn", "space_group": "P6_3/mmc", "share_of_atoms": 0.227, "formation_energy_eV_per_atom": -0.197, "structure_is_by_analogy": true}], "energy_above_that_mixture_meV_per_atom": 126}, "notes_on_the_results": {"notes": ["DFT reaches this structure both by itself and after a learned potential has taken the relaxation's first steps. No distortion of lower symmetry was looked for, except any that an order of spins or orbitals brings, so the crystal may be unstable against one.", "The crystal's relaxation moved far from the starting structure.", "No moments survive from a start with parallel spins."]}, "run_times": {"relaxation_and_ground_state": ["The learned potential PET-MAD, first guess at the structure, which DFT may not use (11 atoms): 9 s on 4 vCPUs (Intel Xeon).", "r²SCAN single point, 3 runs (11 atoms): from 23 s to 28 s (both of those: 36 k-points, spin-polarised) on 4 vCPUs (Intel Xeon), summing to 75 s.", "r²SCAN single point, 2 runs (11 atoms): 12 s (360 k-points) and 13 s (120 k-points, spin-polarised, light settings) on 16 vCPUs.", "r²SCAN relaxation, 8 runs (11 atoms): from 6 s (60 k-points, 6 steps) to 1.9 min (144 k-points, 22 steps) on 16 vCPUs, summing to 5.3 min.", "r²SCAN single point with band energies (11 atoms, 160 k-points, bands at 225 k-points): 22 s on 16 vCPUs (Intel Xeon).", "r²SCAN single point with density of states (11 atoms, 80 k-points, 640-point k-mesh for the density of states): 20 s on 16 vCPUs (Intel Xeon).", "r²SCAN+SOC single point with density of states (11 atoms, 80 k-points, 640-point k-mesh for the density of states): 99 s on 16 vCPUs (Intel Xeon).", "Together these used 2.3 vCPU-hours."]}}